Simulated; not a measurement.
{"formula": "In2Te3", "space_group": "I4_1md", "property": "point defect", "of": {"defect": "Te vacancy", "site": ["Te", "8b", 0, 0.2385, 0.2251]}, "method": {"name": "r²SCAN+rVV10 supercell at one k-point, searched from several starting structures in PBEsol, corrected for its size, and set against HSE06's band edges", "program": "VASP 6.6.1, with our DFT code for the band edges and the permittivity, and pydefect 0.10.1 for the correction", "known_error": "Seven anion vacancies' levels were 0.6 eV from measured ones on average; formation energies were 0.5 eV off for Schottky and Frenkel pairs, nearly all in halides, and a like calculation of neutral oxygen vacancies was 0.8 eV off."}, "notes": ["Charges from +2 to −2 were calculated, in a supercell of 50 atoms whose images lie 12.4 Å apart. There, at one mean-value k-point, away from Γ, VASP relaxed 15 defect structures with PBEsol, and then, with r²SCAN+rVV10, the best at each charge that the defect held. A relaxation stops, often at its first step in the second functional, once it is predicted to gain under 4 meV more in the first or 8 meV in the second, and that gain is counted. One that runs out of steps may have up to 50 meV left. The size correction (after Kumagai and Oba) uses a static permittivity of 8.1 to 9.8 by axis.", "The remaining notes are on the crystal's structure and ground state.", "The gap in r²SCAN+rVV10 is typically 20 to 30% too narrow, by our tests.", "With spin–orbit coupling a gap in r²SCAN+rVV10 is usually too narrow, so it needn't be nearer the real one than the gap without."], "caution": "Some of these results are doubtful; see the notes after them.", "values": {"host_band_gap_eV": 1.92, "stable_charges": [2, 0, -1, -2], "transition_levels": [{"charges": "+2/0", "above_valence_band_eV": 0.23, "below_conduction_band_eV": 1.69}, {"charges": "0/-1", "above_valence_band_eV": 1.24, "below_conduction_band_eV": 0.67}, {"charges": "-1/-2", "above_valence_band_eV": 1.33, "below_conduction_band_eV": 0.59}], "formation_energy_with_fermi_level_at_valence_band_top_eV": {"+2": 1.08, "+1": 1.94, "0": 1.54, "-1": 2.78, "-2": 4.11}, "formation_energy_with_fermi_level_in_mid_gap_eV": 1.54, "growth_for_these_energies": {"favours_the_defect": "most", "chemical_potentials_from_elements_at_0_K_eV": {"Te": -0.05}, "in_equilibrium_with": ["the phases into which the crystal would decompose, in its place", "solid In₇Te₁₀ from the Materials Project", "solid In₂Te₅ (structure by analogy)"]}, "unpaired_electrons": {"+2": 0, "0": 0, "-1": 1, "-2": 0}, "capture_of_a_carrier": {"charge_before": -1, "captures": "hole", "zero_phonon_line_eV": 1.24, "relaxation_energy_eV": 0.56, "mean_phonon_energy_meV": 9, "huang_rhys_factor": 63.2, "classical_barrier_to_nonradiative_capture_eV": 0.2, "emission_peak_if_radiative_eV": 0.68, "emission_width_at_300_K_eV": 0.4}}, "structure": {"cell": {"a": 8.071, "c": 12.424}, "sites": [["In", "8b", 0, 0.2342, 0], ["Te", "4a", 0, 0, 0.6119], ["Te", "8b", 0, 0.2385, 0.2251]], "relaxed_in": "r²SCAN+rVV10", "starting_structure": "a calculated one from the Alexandria database"}, "ground_state": {"method": "r²SCAN+rVV10", "program": "our DFT code", "energy_above_hull_meV_per_atom": 39, "magnetic_order": "none"}, "notes_on_the_results": {"notes": ["Aligned by the mean electrostatic potential, HSE06's valence-band top lies 0.21 eV below r²SCAN+rVV10's, and its conduction-band bottom 0.22 eV above r²SCAN+rVV10's, whose gap is 1.48 eV with the supercell's settings. These values leave out spin–orbit coupling, which narrows the ground state's gap by 0.21 eV. Unless it is said below, a deep level stays put while those edges move, so its depth changes by that edge's shift.", "The level (+2/0) takes more than one electron at once (negative U), and there the charge +1 lies 0.62 eV higher.", "At a charge of +2, one In atom nearby moves 1.4 Å away from the site, and then has 4 Te at 2.72 to 3.07 Å, while one other In atom moves 1.3 Å away from the site. At a charge of 0, its 3 nearest In (at first 2.80 to 2.85 Å away) move by up to 0.7 Å outwards and 0.6 Å inwards. At a charge of −1, with one unpaired electron and 68% of the atoms' spin on two In and two Te, its 3 nearest In (at first 2.80 to 2.85 Å away) move by 0.3 to 0.7 Å inwards. At a charge of −2, its 3 nearest In (at first 2.80 to 2.85 Å away) move by 0.3 to 0.7 Å inwards.", "These energies put the crystal 33 meV per atom above its competing phases of other formulas, so it is taken as level with them, which narrows the chemical potentials' range or fixes them.", "At a charge of −1 the defect can capture a hole from the valence-band top, which frees 1.24 eV. The atoms then move, by 17.9 amu^½ Å in mass-weighted distance, and give 0.56 eV to phonons, so the emission peaks at 0.68 eV. Of that relaxation, 0.06 eV is the correction for the cell's size, mostly for the ions' polarisation beyond it. The motion and its forces are only those within the cell. By the forces that set off that motion, the phonons' mean energy is 9 meV, and so the Huang–Rhys factor is 63. That makes the band 0.17 eV wide at half its height in the cold, and 0.40 eV at 300 K. The two states' parabolas cross 0.20 eV up, which is the classical barrier to capture without light. Any error in HSE06's gap passes into these energies. Stiff modes rule the phonons' mean energy, so the Huang–Rhys factor is a lower bound. In our tests in GaN, this method's emission peaks were 0.15 to 0.9 eV too low.", "At a charge of 0 at least one starting structure didn't settle, or rearranged the whole cell, and is left out. It didn't settle on every site, so a lower one may have been missed. That near the valence-band top, and at so high a charge, (+2/0) may not lie in the gap at all, given the error of the correction for the cell's size.", "The charge −1 is stable by only 0.04 eV, which is within this method's error, so it may not be stable at all. Only the nearest neighbours are listed, so longer bonds may be left out.", "The remaining notes are on the crystal's structure and ground state.", "The crystal lies 39 meV per atom above another structure of this formula, one from our own calculations in space group Cc."]}, "run_times": {"this_property": ["Our DFT code, r²SCAN single point, 2 runs (10 atoms): 11 s (3×3×3 k-mesh) and 19 s (5×5×5 k-mesh) on 4 vCPUs (AMD EPYC).", "Our DFT code, r²SCAN single point with band energies, 2 runs (10 atoms, 3×3×3 k-mesh): 14 s (bands at 8 k-points) and 30 s (bands at 37 k-points) on 4 vCPUs (AMD EPYC).", "Our DFT code, HSE06 single point with band energies (10 atoms, 3×3×3 k-mesh, bands at 1 k-point): 50 s on 16 vCPUs (AMD EPYC).", "Our DFT code, r²SCAN single point with band energies (10 atoms, 75 k-points, bands at 4 k-points): 13 s on 4 vCPUs (AMD EPYC).", "Our DFT code, r²SCAN DFPT Γ-point phonons, permittivity and Born charges with their ground state (10 atoms, 75 k-points, further k-points of its own for the field's response): 72 s on 16 vCPUs (AMD EPYC).", "pydefect, finite-size charge corrections, 16 runs: 2 to 4 s each on 4 vCPUs, summing to 36 s.", "Its runs, timed or not, include those on the perfect crystal, and any on an element, but not those behind its hull of competing phases."]}}